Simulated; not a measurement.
{"formula": "ZnWO4", "space_group": "P2/c", "property": "relaxed structure and ground state", "method": {"name": "BLYP", "program": "dft", "in_general": "The crystal is relaxed with density functional theory in a plane-wave PAW code, using BLYP, a GGA functional, with spin. DFT starts from a learned potential's guess (PET-MAD or PET-OMat) where that lies near the starting structure, and from the starting structure too where the guess goes far. A few collinear magnetic orders are tried wherever a moment survives, and the relaxation keeps the starting symmetry unless such an order lowers it. All this is at 0 K, for perfectly ordered crystals, without zero-point energy, spin–orbit coupling, a Hubbard U or long-range dispersion forces."}, "values": {"volume_Å3_per_atom": 11.82, "density_g_per_cm3": 7.33, "formation_energy_eV_per_atom": -2.052, "band_gap_eV": 2.83, "least_direct_gap_eV": 2.86, "magnetic_order": "none"}, "structure": {"cell": {"a": 4.782, "b": 5.942, "c": 4.994, "beta": 91.32}, "sites": [["Zn", "2e", 0, 0.1895, 0.25], ["W", "2f", 0.5, 0.681, 0.25], ["O", "4g", 0.2461, 0.1315, 0.5936], ["O", "4g", 0.286, 0.3944, 0.0601]], "relaxed_in": "BLYP", "starting_structure": "a measured one from the Crystallography Open Database", "before_relaxation": {"space_group": "P2/c", "cell": {"a": 4.699, "b": 5.729, "c": 4.937, "beta": 90.61}, "sites": [["Zn", "2e", 0, 0.184, 0.25], ["W", "2f", 0.5, 0.6826, 0.25], ["O", "4g", 0.2435, 0.1223, 0.6004], ["O", "4g", 0.2831, 0.3949, 0.0637]]}}, "measured": ["Measured at 293 K: a = 4.699 Å, b = 5.729 Å, c = 4.937 Å and β = 90.61° (Acta Chemica Scandinavica, 1999; COD 1520641). The relaxed volume is 6.8% larger. In the measured cell, the relaxed fractional coordinates put every atom within 0.07 Å of its measured place."], "notes_on_the_results": {"notes": ["Relaxed ZnWO₄: space group P2/c, 12 atoms in the primitive cell, 11.82 Å³ per atom, 7.33 g/cm³", "Neighbours: Zn has 6 O (2 at 2.08, 2 at 2.09 and 2 at 2.38 Å) [ZnO₆ octahedron, uneven bonds, angles 74 to 108°]. W has 6 O (2 at 1.81, 2 at 1.93 and 2 at 2.19 Å) [WO₆ octahedron, uneven bonds, angles 74 to 104°]. O1 has 1 W at 1.81 Å and 2 Zn at 2.09 and 2.38 Å. O2 has 2 W at 1.93 and 2.19 Å and 1 Zn at 2.08 Å. The shortest W–W distance is 3.30 Å, Zn–Zn 3.36 Å and Zn–W 3.50 Å.", "Formation energy: −2.052 eV per atom, from hcp Zn (space group P6_3/mmc), bcc W (space group Im-3m) and O₂ molecules.", "Magnetism: no moments survive from a start with parallel spins.", "Band gap (BLYP): 2.83 eV, indirect, from a point near k = (0.27, 0, −0.26) to the zone-boundary point k = (0, 0.5, 0). The least direct gap is 2.86 eV, at the zone-boundary point k = (0, 0.5, 0). Here k is in the reciprocal axes of the conventional cell."]}, "run_times": {"this_calculation": ["BLYP single point (12 atoms, 72 k-points, spin-polarised): 9 s on 4 vCPUs (Intel Xeon).", "BLYP relaxation, 2 runs (12 atoms, 72 k-points): 14 s (5 steps) and 39 s (14 steps) on 4 vCPUs (Intel Xeon).", "BLYP relaxation (12 atoms, 256 k-points, 2 steps): 6 s on 16 vCPUs (Intel Xeon).", "BLYP single point with band energies, 3 runs (12 atoms, 72 k-points): from 4 s (bands at 19 k-points) to 32 s (bands at 148 k-points) on 4 vCPUs (Intel Xeon), summing to 55 s.", "Together these used 9.4 vCPU-minutes."]}}